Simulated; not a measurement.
{"property": "core-level binding energies and their shifts (XPS)", "surface": "Si(100)-(2×1), with one OH and one H on each dimer, and every OH on the same side of the row", "species": "CO2 (carbon dioxide), after a reaction on the surface. 1 of its O is bonded to 1 Si of the surface; its C is bonded to 1 Si of the surface. It has gone into one of the slab's bonds. Within the slab 1 Si–Si bond opened.", "structure_from": "r²SCAN+rVV10 in our DFT code relaxed it, after a search with a learned potential. That search was for the whole adsorbate and met this product on the way, so other products may lie lower, and the barrier to it wasn't calculated. In that functional it lies at -0.69 eV from the clean slab and the free adsorbate.", "series": ["Core levels of the products of the adsorption of oxidants on Si(100)-(2×1), with one OH and one H on each dimer, and every OH on the same side of the row, changing the oxidant", "Core levels of the products of the adsorption of CO2 on the hydroxylated (100) faces of Si and Ge, changing the share of Ge", "Core levels of the products of the adsorption of CO2 on Si(100), changing how the surface is ended"], "slab": "The slab was cut from the bulk crystal, with 7 atomic layers and an H-capped back. The lowest 2 layers and their H are held. The best arrangements from annealing with the learned potential PET-MAD-S were at most 0.01 eV lower in DFT. Here its cell has 56 Si, 24 H, 6 O and C in all, on 1.18 nm², which makes 0.85 of the added species per nm². The clean face is metastable, as a rearranged form of a slab of 84 atoms lies about 0.8 eV lower in r²SCAN+rVV10.", "definition": "A binding energy is the energy that takes one electron out of that atom's core shell, with the other electrons relaxed and the nuclei held, as in the main line of an X-ray photoelectron spectrum (XPS). It counts from the clean face's vacuum level, with the substrate's own lines held where they are on the clean face, as spectra are aligned in practice. A measured spectrum counts from the sample's Fermi level, and so lies several eV lower, so it's the distances between the lines here, the substrate's included, that compare with one. A shift is this line less the other, so that a positive one is a higher binding energy. Its initial-state part is the change in the depth of the shell's Kohn–Sham level without a hole, and its final-state part is the rest, which is negative where the hole is better screened. Satellites, multiplets and vibrations are left out.", "method": "Plane-wave PAW DFT in VASP 6.6.1, in r²SCAN, HSE06 and PBEsol, all on that one structure, with a cutoff of 450 eV, real-space projectors, Gaussian smearing of 0.05 eV, a shifted 2×2 mesh, and the Coulomb kernel cut off across the vacuum. The PAW files are Si_GW, H, O and C. Each energy is the difference of two self-consistent total energies, with and without the hole (ΔSCF). The hole is spherical and has no spin, and the rest of the core is frozen. The runs have no spin. The electron leaves the slab. Our own classical correction turns the thin slab, with a hole in every cell, into a thick solid with one hole. It treats the hole as a charge in a layered dielectric (after Komsa and Pasquarello, Phys. Rev. Lett. 110, 095505, 2013), whose permittivity is the slab's own answer to a field in r²SCAN. With a hole the bands' fillings are held, with few or no empty bands, so VASP's warnings of too few bands and of their order are expected. The energy is minimised until a step gains under 3 meV, or for at most 16 steps (twice, if those still gain over 30), in PBEsol from the ground state's orbitals, and then in each other functional from the last one's. That aims at the state which grows out of the ground state, though where the hole pulls an empty level down, electrons can drift into it. HSE06 took one point of that mesh, plus r²SCAN's change from there to the whole mesh. Charges are Bader's, from critic2, and count the hole's own. They're only a rough guide to a shift, since a hole makes its atom's basin swell, and the border between two atoms of one element moves easily. So a species' gain of Bader electrons overstates what the hole draws from the slab, most of all where its atom is bonded to the surface. A bond here is a distance within about 0.4 Å of the sum of two covalent radii.", "scale": "The calculation gives only differences, so each functional is made to match one measured line of each element, which no shift depends on: O 1s at 539.9 eV in H2O gas (as given by Ozaki et al., 2016); C 1s at 290.84 eV in CH4 gas (as given by Wang and Chong, 2025); Si 2p3/2 at 107.1 eV in SiH4 gas (our estimate from the 107.3 eV that Ozaki et al., 2016 give for Si 2p, which we take for the doublet's centre).", "known_errors": "Our lab check was on bare and ended faces of Si, Ge, diamond and SiC, small organic molecules on Si and Ge, and bare III–V faces. r²SCAN missed 31 measured shifts between two lines of one element in one sample by 0.12 eV on average, or 25% of their mean size (HSE06 by 0.12 eV and PBEsol by 0.14 eV), and by 0.6 at most, and had the right sign in 24 of the 25 of 0.2 eV or more. It missed 6 distances between lines of unlike elements by 0.17 eV on average, or 0.06% (HSE06 by 0.16 eV and PBEsol by 0.24 eV), and by 0.3 at most. In a change of those from one species or surface to another it missed by 0.23 eV, or 25% of the changes' mean size. That met our own marks. On the molecules by which we chose the PAW files, r²SCAN's shifts differed on average from those of all-electron PySCF, whose whole core relaxes, by 0.03 eV for O (2%; 8 molecules; 0.05 eV in the final-state part alone), 0.05 eV for C (1%; 10 molecules; 0.03 eV in the final-state part alone) and 0.18 eV for Si (7%; 6 molecules; 0.11 eV in the final-state part alone). In tests on a few insulators and semiconductors, a line moved by 0.03 eV on average and 0.16 at most with the holes twice as far apart, at the same coverage (21 holes, in PBEsol); by 0.03 eV on average and 0.10 at most with a thicker slab (9 holes, in PBEsol); by 0.01 eV on average and 0.08 at most with a finer k-mesh (15 holes, in PBEsol); by 0.03 eV on average and 0.13 at most with a cutoff of 600 eV and exact projectors (9 holes, in r²SCAN). No shift of a surface species from a free molecule was checked against measurements, and such a one also has the error of the face's vacuum level. The lines are for this coverage, and include the field of the species in the other cells. In three PBEsol tests outside metals, a quarter of the coverage moved a line by 0.14 to 0.37 eV, or 14 to 27% of the species' change to the vacuum level. A line also depends on its structure: bonds 0.02 Å shorter moved one molecule's Hf 4f by 0.22 eV.", "substrate": {"about": "Its own lines are of a hole on one atom near the clean slab's middle, which is only 6 Å under its outermost atoms, moved by their initial-state shifts to the mean of that element's atoms there.", "binding_energy_eV": {"Si 2p3/2": {"r²SCAN": 103.57, "HSE06": 103.68, "PBEsol": 103.71}}, "standard_deviation_of_those_atoms'_levels_in_r²SCAN_eV": {"Si": 0.15}, "electronic_permittivity_in_the_slab's_middle_in_r²SCAN": 11.3, "change_of_the_vacuum_level_from_the_clean_face's_in_r²SCAN_eV": 0.27}, "lines": [{"line": "O 1s", "atom": "O1", "which_is": "O in CO2, bonded to C, and to Si of the surface", "atoms_like_it_with_itself": 1, "bond_lengths_ang": {"C": [1.36], "surface Si": [1.68]}, "height_over_the_clean_face's_outermost_heavy_atom_ang": -0.5, "binding_energy_eV": {"r²SCAN": 536.61, "HSE06": 536.61, "PBEsol": 536.63}, "shifts": [{"from": "free CO2's O bonded to C", "eV": {"r²SCAN": -4.83, "HSE06": -4.81, "PBEsol": -4.8}, "initial-state_part_in_r²SCAN_eV": -1.4, "final-state_part_in_r²SCAN_eV": -3.43}], "in_r²SCAN": {"bader_charge_without_and_with_the_hole_e": [-1.4, -0.82], "species'_gain_of_bader_electrons_with_the_hole": 0.37, "correction_for_the_hole's_images_already_included_eV": 2.47}}, {"line": "C 1s", "atom": "C2", "which_is": "C in CO2, bonded to 2 O, and to Si of the surface", "atoms_like_it_with_itself": 1, "bond_lengths_ang": {"O": [1.21, 1.36], "surface Si": [1.93]}, "height_over_the_clean_face's_outermost_heavy_atom_ang": -0.3, "doubt": "Its energy was slow to settle, probably as electrons drifted into a level that the hole pulls down. So every functional's value may include some or all of that transfer, and a measured line may be split, or lie higher. ", "binding_energy_eV": {"r²SCAN": 291.87, "HSE06": 292.23, "PBEsol": 291.85}, "shifts": [{"from": "free CO2's C bonded to 2 O", "eV": {"r²SCAN": -5.76, "HSE06": -5.69, "PBEsol": -5.53}, "initial-state_part_in_r²SCAN_eV": -1.37, "final-state_part_in_r²SCAN_eV": -4.39}], "in_r²SCAN": {"bader_charge_without_and_with_the_hole_e": [1.02, 0.23], "species'_gain_of_bader_electrons_with_the_hole": 0.64, "correction_for_the_hole's_images_already_included_eV": 2.38}}, {"line": "O 1s", "atom": "O3", "which_is": "O in CO2, bonded to C", "atoms_like_it_with_itself": 1, "bond_lengths_ang": {"C": [1.21]}, "height_over_the_clean_face's_outermost_heavy_atom_ang": 0.4, "doubt": "Its energy was slow to settle, probably as electrons drifted into a level that the hole pulls down. So every functional's value may include some or all of that transfer, and a measured line may be split, or lie higher. ", "binding_energy_eV": {"r²SCAN": 535.97, "HSE06": 536.0, "PBEsol": 535.99}, "shifts": [{"from": "free CO2's O bonded to C", "eV": {"r²SCAN": -5.47, "HSE06": -5.42, "PBEsol": -5.44}, "initial-state_part_in_r²SCAN_eV": -1.98, "final-state_part_in_r²SCAN_eV": -3.49}], "in_r²SCAN": {"bader_charge_without_and_with_the_hole_e": [-1.19, -0.71], "species'_gain_of_bader_electrons_with_the_hole": 0.46, "correction_for_the_hole's_images_already_included_eV": 2.54}}, {"line": "Si 2p3/2", "atom": "Si4", "which_is": "surface Si bonded to O and 2 Si, and to O of the species", "atoms_like_it_with_itself": 1, "bond_lengths_ang": {"O": [1.64], "Si": [2.33, 2.36], "species O": [1.68]}, "height_over_the_clean_face's_outermost_heavy_atom_ang": -1.5, "binding_energy_eV": {"r²SCAN": 105.37, "HSE06": 105.46, "PBEsol": 105.32}, "shifts": [{"from": "the substrate's own line", "eV": {"r²SCAN": 1.8, "HSE06": 1.78, "PBEsol": 1.61}, "initial-state_part_in_r²SCAN_eV": 1.06, "final-state_part_in_r²SCAN_eV": 0.74}], "in_r²SCAN": {"bader_charge_without_and_with_the_hole_e": [1.54, 0.83], "correction_for_the_hole's_images_already_included_eV": 2.35}}, {"line": "Si 2p3/2", "atom": "Si5", "which_is": "surface Si bonded to H and 2 Si, and to C of the species", "atoms_like_it_with_itself": 1, "bond_lengths_ang": {"H": [1.49], "Si": [2.35, 2.37], "species C": [1.93]}, "height_over_the_clean_face's_outermost_heavy_atom_ang": -1.4, "binding_energy_eV": {"r²SCAN": 104.22, "HSE06": 104.33, "PBEsol": 104.24}, "shifts": [{"from": "the substrate's own line", "eV": {"r²SCAN": 0.65, "HSE06": 0.64, "PBEsol": 0.53}, "initial-state_part_in_r²SCAN_eV": 0.17, "final-state_part_in_r²SCAN_eV": 0.48}], "in_r²SCAN": {"bader_charge_without_and_with_the_hole_e": [1.21, 0.04], "correction_for_the_hole's_images_already_included_eV": 2.36}}], "agreement_of_the_functionals": {"shifts_whose_sign_they_agree_on": 5, "shifts_whose_sign_they_disagree_on": 0, "their_mean_span": "0.12 eV, or 3% of the shifts' mean size"}, "clean_face's_top_atoms'_binding_energies_in_r²SCAN_eV": ["O bonded to H and Si, 0.0 Å deep: 536.60", "Si bonded to O and 3 Si, 1.5 Å deep: 104.55", "Si bonded to H and 3 Si, 1.5 Å deep: 103.77", "Si bonded to 4 Si, 2.8 Å deep: 103.48"], "structure": {"about": "In Å, with z along the outward normal. The atoms with lines are numbered, and the rest of the species and the slab's nearest atoms follow.", "cell_ang": [[10.872, 0.0, 0.0], [0.0, 10.872, 0.0], [0.0, 0.0, 22.0]], "atoms": ["O1 0.00 0.00 0.00", "C2 0.14 -1.33 0.23", "O3 -0.63 -1.94 0.94", "Si4 -1.16 0.77 -0.93", "Si5 1.51 -2.13 -0.87", "H 2.33 -3.03 -0.02", "O -2.20 1.62 0.03", "H -1.83 2.34 0.55", "Si 0.20 2.10 -2.27", "Si 0.11 -3.41 -2.25", "Si -2.51 -0.72 -2.16", "Si 2.80 -0.62 -2.15", "H -3.10 -2.00 1.18", "H -1.32 -4.70 0.37", "Si -1.69 -4.29 -1.01", "O -3.84 -2.27 0.62", "Si -3.39 -2.57 -0.95"]}, "run_times": ["the ground state of a slab in VASP, in PBEsol and then r²SCAN, with its answer to a field (87 atoms): 881 s on 16 vCPUs (AMD EPYC).", "the ground state of a slab in VASP, in PBEsol and then r²SCAN and then HSE06 (87 atoms): 350 s on 16 vCPUs (Intel Xeon).", "a core hole of a slab in VASP, in PBEsol and then r²SCAN, 5 runs (87 atoms): 289 to 634 s each on 16 vCPUs (AMD EPYC).", "a core hole of a slab in VASP, in PBEsol and then r²SCAN and then HSE06, 5 runs (87 atoms): 359 to 737 s each on 16 vCPUs (AMD EPYC)."]}